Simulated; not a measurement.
{"formula": "BaGeO3", "space_group": "C2/c", "property": "point defect", "of": {"defect": "interstitial O"}, "method": {"name": "HSE06 supercell at one k-point, with the atoms held where r²SCAN left them after a search in PBEsol, and corrected for its size", "program": "VASP 6.6.1, with our DFT code for the band gap and the permittivities, and pydefect 0.10.1 for the correction"}, "notes": ["Charges from +2 to −2 were calculated, in a supercell of 90 atoms whose images lie 11.7 Å apart. There, at one mean-value k-point, away from Γ, VASP relaxed 16 defect structures with PBEsol, and then, with r²SCAN, the best at each charge that the defect held. A relaxation stops, often at its first step in the second functional, once it is predicted to gain under 4 meV more in the first or 8 meV in the second, and that gain is counted. One that runs out of steps may have up to 50 meV left. The size correction (after Kumagai and Oba) uses a static permittivity of 7.2 to 8.8 by axis.", "Only its likeliest places were calculated, so a lower one may have been missed.", "The remaining notes are on the crystal's structure and ground state.", "The gap in r²SCAN is typically 20 to 30% too narrow, by our tests."], "caution": "Some of these results are doubtful; see the notes after them.", "structure": {"cell": {"a": 13.221, "b": 7.651, "c": 11.681, "beta": 111.69}, "sites": [["Ba", "4c", 0.25, 0.25, 0], ["Ba", "8f", 0.0869, 0.2404, 0.4993], ["Ge", "4e", 0, 0.8319, 0.25], ["Ge", "8f", 0.1243, 0.4577, 0.2468], ["O", "4e", 0, 0.3635, 0.25], ["O", "8f", 0.0479, 0.069, 0.8919], ["O", "8f", 0.1093, 0.3078, 0.7484], ["O", "8f", 0.1253, 0.409, 0.1037], ["O", "8f", 0.2212, 0.4085, 0.3885]], "relaxed_in": "r²SCAN", "starting_structure": "a calculated one from the Alexandria database"}, "values": {"stable_charges": null, "transition_levels": null}, "ground_state": {"method": "r²SCAN", "program": "our DFT code", "energy_above_hull_meV_per_atom": 0, "magnetic_order": "none"}, "notes_on_the_results": {"notes": ["The defect's levels aren't settled, since at a charge of +1 a run didn't finish or didn't settle. The study goes on without counting those runs of the defect, so none of the numbers below is settled.", "VASP then ran HSE06 on five of the defect's structures and on the perfect cell, with the atoms held. Those are the states that were stable in r²SCAN or might become so, and the hybrid hasn't tested any other charge. The valence-band top is the perfect cell's highest level, moved by r²SCAN's step from its k-point to the true top, and the gap of 5.4 eV is HSE06's by our DFT code.", "Its levels in HSE06 aren't settled, since not every run finished soundly.", "Counting from the valence-band top, the study from r²SCAN's energies, in the same gap, has (+1/0) at 1.24 eV; (0/−1) at 2.71 eV; (−1/−2) at 2.74 eV.", "These further numbers aren't settled. By HSE06's own states, at +1, 0, −1 and −2, (+1/0) lies 1.33 eV above the valence-band top, and (0/−2) lies 2.57 eV below the conduction-band bottom."], "on_the_method": {"known_error": "This sort of defect wasn't checked systematically, but donors' levels deeper than 0.1 eV were 0.3 eV from measured ones on average, and anion vacancies' 0.5 eV."}}, "run_times": {"this_property": ["Our DFT code, r²SCAN single point (30 atoms, 18 k-points): 13 s on 4 vCPUs (AMD EPYC).", "Our DFT code, HSE06 single point with band energies (30 atoms, 15 k-points, bands at 1 k-point): 3.1 min on 16 vCPUs (AMD EPYC).", "Our DFT code, r²SCAN single point with band energies (30 atoms, 42 k-points, bands at 4 k-points): 9 s on 16 vCPUs (AMD EPYC).", "Our DFT code, r²SCAN DFPT Γ-point phonons, permittivity and Born charges with their ground state (30 atoms, 18 k-points, further k-points of its own for the field's response): 1.8 min on 16 vCPUs (AMD EPYC).", "pydefect, finite-size charge corrections, 17 runs: 2 to 3 s each on 4 vCPUs (AMD EPYC), summing to 40 s.", "Its runs, timed or not, include those on the perfect crystal, and the semilocal search for the defect's structures."]}}